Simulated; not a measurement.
{"material": "amorphous Y₂O₃ on SiGe₃", "family": "amorphous insulators on silicon, germanium and other cubic channels", "design": {"channel": "SiGe3", "host": "Y", "guest": null, "share": 0.1, "nitrogen": 0}, "what": "one periodic stack of amorphous Y₂O₃ and SiGe₃(001), with two interfaces", "formula": "Y46Ge64O85Si24", "method": "A stack is periodic, with two abrupt interfaces on SiGe₃(001), and has no native oxide, interlayer, hydrogen or fixed charge. The insulator has just enough extra anions to take the electrons of the faces' cut bonds. The channel is an unstrained, ordered cell of eight atoms, and not a random alloy. The insulator was melted and quenched between the faces by the learned potential PET-MAD, with every mass set to 25 u, under restraints that keep the channel whole, its back bonds free of anions, the anions apart and the film unpolarised. Then r²SCAN relaxed it for up to about eight steps at one k-point, with the channel's inner planes held, and lined up the two sides by the potentials at their atoms. The insulator's edges are medians over 6 cells of the glass alone, which PET-MAD quenched and r²SCAN relaxed. They are from PBE0 with 1/ε∞ of exact exchange, in one snapshot of PET-MAD's zero-point and 300 K vibrations. The channel's edges are HSE06's at r²SCAN's lattice, with the valence edge raised as spin–orbit coupling raises r²SCAN's. The code is our DFT code, but for the channel's lattice and spin–orbit shift and the glass's ε∞, which are VASP's.", "check_against_measurements": {"summary": "This method failed its check, against internal photoemission from one group on 12 channels and photoemission from seven groups on silicon. Between channels, a change in the insulator's conduction edge over the channel's valence edge was 0.68 eV off (root mean square), where 0.5 was allowed and predicting no change gives 0.70. A change of insulator was 0.69 eV off for electrons, against 0.64, and 0.87 for holes, against 0.92. Without silica, both were about twice as far off as predicting no change. Against internal photoemission, the conduction edges of insulators other than silica lay 0.5 eV too low on silicon, on average, and 0.5 eV too high on germanium. Barriers for holes were 0.7 eV too high on average, and Al₂O₃'s and HfO₂'s on silicon 0.9 to 2.3 eV too high. Nine of the alloy channels weren't compared, SiGe among them. The channel's gap, which the barrier for electrons subtracts, is unchecked, as are the density, the permittivity and the bonds.", "properties": {}}, "caveats": ["The potential feels no long-range field, and it sets where the ions near the interface end up, and so the interface's dipole. Melting eight pairs again in r²SCAN moved their mean barriers by up to 0.7 eV, and the standard errors leave that out.", "A stack has a gap if r²SCAN gives it over 0.3 eV at its one k-point. The others are averaged in, and the mean is unsound if they are the majority.", "By our own rule, a cell is partly crystallised if its cations' strongest Bragg peak is over half a perfect crystal's. Glassy ones have 0.15 to 0.4 of it, and some lie between.", "The hybrid's gaps of these glasses can miss those of real films by about 2 eV either way. Silica's is 9.9 eV against a measured 8.9 (Afanas'ev and Stesmans, 2000)."], "this_stack": {"electron_barrier_ev": 2.389, "hole_barrier_ev": 2.257, "r2scan_gap_at_one_k_point_ev": 1.019}, "mean_of_all_stacks": {"electron_barrier_ev": 2.271, "hole_barrier_ev": 2.374, "percent_with_a_gap": 100.0}, "partly_crystallised": false, "strongest_bragg_peak_of_the_cations": 0.463, "mean_atom_of_the_channel_faces": {"bonds_to_insulator_anions": 2.0, "bonds_to_insulator_cations": 0.0, "bonds_along_the_face": 0.0, "share_with_under_four_bonds": 0.062}, "largest_force_left_ev_angstrom": 0.983, "quench_ps": 13.8, "structure_from_learned_potential": {"lattice_angstrom": [[11.229, 0.0, 0.0], [0.0, 11.229, 0.0], [0.0, 0.0, 31.544]], "sites_fractional": [["Ge", 0.027, 0.0338, 0.4524], ["Ge", 0.2409, 0.2413, 0.4368], ["Ge", 0.9888, 0.4888, 0.4448], ["Ge", 0.2776, 0.7751, 0.4481], ["Ge", 0.4856, 0.9919, 0.4461], ["Ge", 0.7695, 0.2777, 0.4428], ["Ge", 0.5177, 0.5361, 0.4492], ["Ge", 0.7408, 0.7355, 0.4457], ["Ge", 0.3756, 0.1185, 0.3966], ["Ge", 0.377, 0.6333, 0.4005], ["Ge", 0.8817, 0.1273, 0.4022], ["Ge", 0.8746, 0.6256, 0.3996], ["Si", 0.1226, 0.3804, 0.3977], ["Si", 0.1288, 0.884, 0.4059], ["Si", 0.6204, 0.3852, 0.4022], ["Si", 0.6289, 0.8794, 0.4031], ["Si", 0.2459, 0.9961, 0.3563], ["Si", 0.252, 0.5026, 0.3572], ["Si", 0.7516, 0.001, 0.3588], ["Si", 0.7485, 0.4997, 0.3569], ["Ge", 0.0014, 0.2523, 0.3553], ["Ge", 0.0054, 0.7564, 0.3592], ["Ge", 0.5032, 0.2537, 0.357], ["Ge", 0.5062, 0.7572, 0.3566], ["Ge", 0.1264, 0.1236, 0.3115], ["Ge", 0.3736, 0.3764, 0.3115], ["Ge", 0.1264, 0.6236, 0.3115], ["Ge", 0.3736, 0.8764, 0.3115], ["Ge", 0.6264, 0.1236, 0.3115], ["Ge", 0.8736, 0.3764, 0.3115], ["Ge", 0.6264, 0.6236, 0.3115], ["Ge", 0.8736, 0.8764, 0.3115], ["Ge", 0.0014, 0.9986, 0.266], ["Ge", 0.2486, 0.2514, 0.266], ["Ge", 0.0014, 0.4986, 0.266], ["Ge", 0.2486, 0.7514, 0.266], ["Ge", 0.5014, 0.9986, 0.266], ["Ge", 0.7486, 0.2514, 0.266], ["Ge", 0.5014, 0.4986, 0.266], ["Ge", 0.7486, 0.7514, 0.266], ["Ge", 0.3736, 0.1236, 0.2215], ["Ge", 0.3736, 0.6236, 0.2215], ["Ge", 0.8736, 0.1236, 0.2215], ["Ge", 0.8736, 0.6236, 0.2215], ["Si", 0.1264, 0.3764, 0.2215], ["Si", 0.1264, 0.8764, 0.2215], ["Si", 0.6264, 0.3764, 0.2215], ["Si", 0.6264, 0.8764, 0.2215], ["Si", 0.2486, 0.9986, 0.178], ["Si", 0.2486, 0.4986, 0.178], ["Si", 0.7486, 0.9986, 0.178], ["Si", 0.7486, 0.4986, 0.178], ["Ge", 0.0014, 0.2514, 0.178], ["Ge", 0.0014, 0.7514, 0.178], ["Ge", 0.5014, 0.2514, 0.178], ["Ge", 0.5014, 0.7514, 0.178], ["Ge", 0.1264, 0.1236, 0.1335], ["Ge", 0.3736, 0.3764, 0.1335], ["Ge", 0.1264, 0.6236, 0.1335], ["Ge", 0.3736, 0.8764, 0.1335], ["Ge", 0.6264, 0.1236, 0.1335], ["Ge", 0.8736, 0.3764, 0.1335], ["Ge", 0.6264, 0.6236, 0.1335], ["Ge", 0.8736, 0.8764, 0.1335], ["Ge", 0.0015, 0.0018, 0.0876], ["Ge", 0.2472, 0.2514, 0.0871], ["Ge", 0.0001, 0.5019, 0.0858], ["Ge", 0.2449, 0.7517, 0.0889], ["Ge", 0.5004, 0.0072, 0.0872], ["Ge", 0.7438, 0.2497, 0.0856], ["Ge", 0.503, 0.4966, 0.0852], ["Ge", 0.7463, 0.7532, 0.0878], ["Ge", 0.3688, 0.1267, 0.0403], ["Ge", 0.3615, 0.6196, 0.0452], ["Ge", 0.8585, 0.1077, 0.0429], ["Ge", 0.8663, 0.6257, 0.0407], ["Si", 0.1267, 0.3758, 0.0421], ["Si", 0.1306, 0.88, 0.0437], ["Si", 0.6198, 0.3686, 0.0362], ["Si", 0.6362, 0.893, 0.0449], ["Si", 0.2784, 0.9746, 0.9969], ["Si", 0.2561, 0.4887, 0.9963], ["Si", 0.7641, 0.9752, 0.982], ["Si", 0.7737, 0.4595, 0.9948], ["Ge", 0.9825, 0.2513, 0.0034], ["Ge", 0.9963, 0.7678, 0.9988], ["Ge", 0.4577, 0.2713, 0.9882], ["Ge", 0.4846, 0.7691, 0.0115], ["O", 0.805, 0.9391, 0.7916], ["O", 0.456, 0.208, 0.9378], ["Y", 0.5081, 0.8465, 0.9133], ["O", 0.7288, 0.4995, 0.6947], ["Y", 0.2407, 0.5032, 0.5149], ["Y", 0.7483, 0.1082, 0.886], ["O", 0.9966, 0.4865, 0.8804], ["O", 0.6702, 0.8959, 0.9547], ["O", 0.1793, 0.4877, 0.7775], ["O", 0.2059, 0.8686, 0.6298], ["Y", 0.7939, 0.6593, 0.6548], ["Y", 0.746, 0.2981, 0.6932], ["O", 0.6182, 0.3838, 0.5548], ["Y", 0.5358, 0.5164, 0.6735], ["Y", 0.0589, 0.6616, 0.9146], ["O", 0.0458, 0.7809, 0.7986], ["Y", 0.0138, 0.7591, 0.7266], ["Y", 0.0286, 0.2933, 0.8914], ["O", 0.9671, 0.2532, 0.6942], ["Y", 0.2633, 0.8048, 0.8487], ["O", 0.4019, 0.7006, 0.8852], ["Y", 0.7971, 0.4286, 0.5367], ["Y", 0.0262, 0.5948, 0.5962], ["O", 0.8928, 0.9836, 0.8755], ["Y", 0.2329, 0.1763, 0.5396], ["Y", 0.3261, 0.8886, 0.7456], ["O", 0.719, 0.2365, 0.4941], ["O", 0.3156, 0.3054, 0.4805], ["O", 0.4406, 0.4673, 0.6147], ["Y", 0.3874, 0.2321, 0.7114], ["Y", 0.5211, 0.6177, 0.5715], ["O", 0.1113, 0.1084, 0.8759], ["O", 0.6608, 0.4887, 0.8254], ["O", 0.4172, 0.2211, 0.558], ["O", 0.3733, 0.7281, 0.7938], ["O", 0.1956, 0.3621, 0.5552], ["O", 0.9106, 0.0591, 0.606], ["Y", 0.7712, 0.5704, 0.7632], ["Y", 0.8014, 0.4956, 0.8762], ["O", 0.6554, 0.1565, 0.8237], ["O", 0.242, 0.7078, 0.4965], ["O", 0.6469, 0.705, 0.8861], ["Y", 0.3094, 0.0458, 0.6295], ["O", 0.022, 0.9401, 0.7], ["Y", 0.085, 0.425, 0.7116], ["O", 0.1858, 0.6229, 0.8633], ["O", 0.8015, 0.8423, 0.6282], ["O", 0.0231, 0.7862, 0.5713], ["O", 0.223, 0.032, 0.9548], ["O", 0.8908, 0.8939, 0.979], ["O", 0.8754, 0.7002, 0.9043], ["O", 0.4295, 0.3885, 0.7574], ["O", 0.735, 0.5083, 0.9488], ["O", 0.4507, 0.5001, 0.4991], ["O", 0.9669, 0.5548, 0.7458], ["Y", 0.7974, 0.7982, 0.5547], ["Y", 0.3162, 0.5118, 0.895], ["Y", 0.7205, 0.0275, 0.6352], ["O", 0.1462, 0.1401, 0.4675], ["Y", 0.2807, 0.3397, 0.8056], ["O", 0.2134, 0.7386, 0.7182], ["Y", 0.2901, 0.6962, 0.6518], ["O", 0.2909, 0.0491, 0.7026], ["Y", 0.5361, 0.2696, 0.612], ["O", 0.7303, 0.3172, 0.7617], ["O", 0.3596, 0.4021, 0.9754], ["O", 0.2068, 0.2704, 0.7388], ["O", 0.032, 0.2024, 0.9534], ["O", 0.9944, 0.1208, 0.7821], ["O", 0.4169, 0.4672, 0.8391], ["Y", 0.0439, 0.5887, 0.8139], ["O", 0.5179, 0.0426, 0.6185], ["O", 0.804, 0.7359, 0.7191], ["Y", 0.5138, 0.2837, 0.5066], ["O", 0.611, 0.7704, 0.5444], ["O", 0.6301, 0.944, 0.8679], ["O", 0.732, 0.224, 0.6276], ["O", 0.8379, 0.59, 0.5756], ["Y", 0.9828, 0.2411, 0.6209], ["O", 0.7798, 0.0969, 0.9559], ["Y", 0.3061, 0.1438, 0.8932], ["O", 0.7067, 0.9899, 0.5613], ["Y", 0.5267, 0.6385, 0.8333], ["O", 0.8881, 0.3751, 0.9878], ["O", 0.0563, 0.5199, 0.493], ["O", 0.7327, 0.07, 0.7104], ["Y", 0.8005, 0.1318, 0.7738], ["O", 0.224, 0.3349, 0.8762], ["O", 0.44, 0.6719, 0.6977], ["Y", 0.6853, 0.8754, 0.7441], ["O", 0.5545, 0.3146, 0.6817], ["O", 0.3847, 0.879, 0.9832], ["O", 0.0577, 0.4253, 0.637], ["O", 0.8558, 0.6172, 0.8239], ["O", 0.2297, 0.9546, 0.799], ["O", 0.5067, 0.9565, 0.7599], ["Y", 0.2227, 0.8109, 0.5595], ["O", 0.8662, 0.3951, 0.4642], ["Y", 0.2557, 0.3973, 0.6198], ["Y", 0.5117, 0.9391, 0.5556], ["Y", 0.0389, 0.9734, 0.8232], ["O", 0.1548, 0.1572, 0.6059], ["O", 0.6207, 0.631, 0.6283], ["O", 0.352, 0.2409, 0.6461], ["Y", 0.7827, 0.8052, 0.846], ["O", 0.2551, 0.5034, 0.6835], ["O", 0.3898, 0.8769, 0.467], ["O", 0.9987, 0.69, 0.6558], ["O", 0.4035, 0.1963, 0.8295], ["Y", 0.7346, 0.7078, 0.949], ["O", 0.8248, 0.7932, 0.486], ["O", 0.3984, 0.7634, 0.5892], ["O", 0.108, 0.8457, 0.8928], ["O", 0.1955, 0.5541, 0.9562], ["O", 0.8373, 0.2881, 0.8771], ["O", 0.647, 0.6157, 0.4667], ["Y", 0.8377, 0.1156, 0.5407], ["O", 0.6565, 0.7289, 0.7909], ["O", 0.3806, 0.9618, 0.8766], ["O", 0.5397, 0.6977, 0.9664], ["O", 0.2185, 0.5984, 0.5826], ["O", 0.9671, 0.0216, 0.5026], ["O", 0.5173, 0.0701, 0.4926], ["Y", 0.0911, 0.1128, 0.7232], ["Y", 0.3253, 0.5872, 0.7473], ["Y", 0.034, 0.9973, 0.9273], ["O", 0.3039, 0.991, 0.557], ["Y", 0.5036, 0.0272, 0.8235], ["O", 0.9059, 0.2925, 0.5597], ["Y", 0.5715, 0.3323, 0.8058], ["Y", 0.0035, 0.8939, 0.6312]]}, "structure_after_r2scan": {"lattice_angstrom": [[11.229, 0.0, 0.0], [0.0, 11.229, 0.0], [0.0, 0.0, 31.544]], "sites_fractional": [["Ge", 0.0277, 0.0295, 0.4509], ["Ge", 0.2406, 0.2372, 0.4365], ["Ge", 0.9885, 0.4834, 0.4442], ["Ge", 0.2775, 0.77, 0.4476], ["Ge", 0.484, 0.9875, 0.4456], ["Ge", 0.7699, 0.2739, 0.4421], ["Ge", 0.5184, 0.5309, 0.4479], ["Ge", 0.7399, 0.7334, 0.4451], ["Ge", 0.3752, 0.1161, 0.3963], ["Ge", 0.3761, 0.6298, 0.4002], ["Ge", 0.8825, 0.1248, 0.4018], ["Ge", 0.8755, 0.6239, 0.3999], ["Si", 0.123, 0.3767, 0.3977], ["Si", 0.1297, 0.8803, 0.4057], ["Si", 0.6223, 0.3814, 0.4018], ["Si", 0.6284, 0.8777, 0.4032], ["Si", 0.2453, 0.9946, 0.3558], ["Si", 0.251, 0.5007, 0.3567], ["Si", 0.7508, 0.9993, 0.3582], ["Si", 0.7495, 0.4996, 0.3565], ["Ge", 0.0009, 0.251, 0.3548], ["Ge", 0.005, 0.7546, 0.3585], ["Ge", 0.5029, 0.2524, 0.3566], ["Ge", 0.5056, 0.7559, 0.3565], ["Ge", 0.1264, 0.1236, 0.3115], ["Ge", 0.3736, 0.3764, 0.3115], ["Ge", 0.1264, 0.6236, 0.3115], ["Ge", 0.3736, 0.8764, 0.3115], ["Ge", 0.6264, 0.1236, 0.3115], ["Ge", 0.8736, 0.3764, 0.3115], ["Ge", 0.6264, 0.6236, 0.3115], ["Ge", 0.8736, 0.8764, 0.3115], ["Ge", 0.0014, 0.9986, 0.266], ["Ge", 0.2486, 0.2514, 0.266], ["Ge", 0.0014, 0.4986, 0.266], ["Ge", 0.2486, 0.7514, 0.266], ["Ge", 0.5014, 0.9986, 0.266], ["Ge", 0.7486, 0.2514, 0.266], ["Ge", 0.5014, 0.4986, 0.266], ["Ge", 0.7486, 0.7514, 0.266], ["Ge", 0.3736, 0.1236, 0.2215], ["Ge", 0.3736, 0.6236, 0.2215], ["Ge", 0.8736, 0.1236, 0.2215], ["Ge", 0.8736, 0.6236, 0.2215], ["Si", 0.1264, 0.3764, 0.2215], ["Si", 0.1264, 0.8764, 0.2215], ["Si", 0.6264, 0.3764, 0.2215], ["Si", 0.6264, 0.8764, 0.2215], ["Si", 0.2486, 0.9986, 0.178], ["Si", 0.2486, 0.4986, 0.178], ["Si", 0.7486, 0.9986, 0.178], ["Si", 0.7486, 0.4986, 0.178], ["Ge", 0.0014, 0.2514, 0.178], ["Ge", 0.0014, 0.7514, 0.178], ["Ge", 0.5014, 0.2514, 0.178], ["Ge", 0.5014, 0.7514, 0.178], ["Ge", 0.1264, 0.1236, 0.1335], ["Ge", 0.3736, 0.3764, 0.1335], ["Ge", 0.1264, 0.6236, 0.1335], ["Ge", 0.3736, 0.8764, 0.1335], ["Ge", 0.6264, 0.1236, 0.1335], ["Ge", 0.8736, 0.3764, 0.1335], ["Ge", 0.6264, 0.6236, 0.1335], ["Ge", 0.8736, 0.8764, 0.1335], ["Ge", 0.0032, 0.9955, 0.0858], ["Ge", 0.2496, 0.2493, 0.0873], ["Ge", 0.0017, 0.4991, 0.0862], ["Ge", 0.2467, 0.7499, 0.0894], ["Ge", 0.4987, 0.0084, 0.088], ["Ge", 0.7377, 0.2544, 0.086], ["Ge", 0.5024, 0.4973, 0.0853], ["Ge", 0.7505, 0.7465, 0.0889], ["Ge", 0.3694, 0.1254, 0.0396], ["Ge", 0.3626, 0.6192, 0.0445], ["Ge", 0.8699, 0.1318, 0.0422], ["Ge", 0.8703, 0.6227, 0.0408], ["Si", 0.134, 0.3787, 0.0424], ["Si", 0.1318, 0.8726, 0.0429], ["Si", 0.6186, 0.3706, 0.0353], ["Si", 0.6345, 0.8844, 0.0486], ["Si", 0.2785, 0.9722, 0.9973], ["Si", 0.2613, 0.4869, 0.9956], ["Si", 0.76, 0.9523, 0.9919], ["Si", 0.7764, 0.4606, 0.9955], ["Ge", 0.9964, 0.2633, 0.0007], ["Ge", 0.0023, 0.7571, 0.9981], ["Ge", 0.4615, 0.2672, 0.9873], ["Ge", 0.4848, 0.7685, 0.0117], ["O", 0.8134, 0.9304, 0.7933], ["O", 0.4604, 0.2014, 0.9371], ["Y", 0.5036, 0.8386, 0.9122], ["O", 0.7264, 0.4875, 0.6957], ["Y", 0.2412, 0.4949, 0.5148], ["Y", 0.7369, 0.0975, 0.8886], ["O", 0.9925, 0.4731, 0.8794], ["O", 0.6863, 0.906, 0.9504], ["O", 0.1769, 0.4766, 0.7763], ["O", 0.2038, 0.8562, 0.6291], ["Y", 0.7924, 0.6474, 0.6556], ["Y", 0.7442, 0.2826, 0.6941], ["O", 0.6159, 0.372, 0.555], ["Y", 0.5354, 0.5021, 0.6732], ["Y", 0.0565, 0.6525, 0.9132], ["O", 0.0456, 0.7688, 0.7984], ["Y", 0.0138, 0.7486, 0.7262], ["Y", 0.0223, 0.2786, 0.8878], ["O", 0.9668, 0.2407, 0.6943], ["Y", 0.2611, 0.7943, 0.8464], ["O", 0.3997, 0.6926, 0.8841], ["Y", 0.794, 0.4155, 0.5365], ["Y", 0.0228, 0.5829, 0.596], ["O", 0.8891, 0.9881, 0.8794], ["Y", 0.2308, 0.1662, 0.5392], ["Y", 0.3259, 0.8787, 0.7442], ["O", 0.718, 0.2302, 0.4928], ["O", 0.3148, 0.3002, 0.4803], ["O", 0.4376, 0.4559, 0.6143], ["Y", 0.386, 0.2189, 0.7107], ["Y", 0.5197, 0.6041, 0.5712], ["O", 0.1132, 0.0963, 0.8759], ["O", 0.6587, 0.4807, 0.8243], ["O", 0.4143, 0.2119, 0.5575], ["O", 0.3724, 0.7184, 0.7926], ["O", 0.1943, 0.3532, 0.5545], ["O", 0.9085, 0.0461, 0.6045], ["Y", 0.7696, 0.5625, 0.7629], ["Y", 0.7968, 0.4858, 0.876], ["O", 0.6548, 0.1458, 0.8263], ["O", 0.2429, 0.7005, 0.4958], ["O", 0.6451, 0.6942, 0.8858], ["Y", 0.3066, 0.0344, 0.6285], ["O", 0.0201, 0.9291, 0.6999], ["Y", 0.0818, 0.4128, 0.7105], ["O", 0.1831, 0.6133, 0.8621], ["O", 0.8, 0.8299, 0.6281], ["O", 0.0207, 0.7743, 0.5712], ["O", 0.2239, 0.0275, 0.9546], ["O", 0.8964, 0.8932, 0.9886], ["O", 0.8749, 0.6977, 0.9032], ["O", 0.4282, 0.3748, 0.7565], ["O", 0.7346, 0.5045, 0.949], ["O", 0.4525, 0.4923, 0.4976], ["O", 0.9645, 0.5442, 0.7452], ["Y", 0.7962, 0.7832, 0.555], ["Y", 0.3116, 0.5005, 0.8928], ["Y", 0.7192, 0.0141, 0.6334], ["O", 0.1458, 0.1353, 0.4664], ["Y", 0.279, 0.3289, 0.8036], ["O", 0.2127, 0.7285, 0.7174], ["Y", 0.2904, 0.684, 0.6506], ["O", 0.2886, 0.0379, 0.7017], ["Y", 0.5341, 0.256, 0.6118], ["O", 0.7269, 0.3041, 0.7626], ["O", 0.3613, 0.3964, 0.9747], ["O", 0.2056, 0.2592, 0.7376], ["O", 0.0238, 0.196, 0.9516], ["O", 0.9958, 0.1144, 0.7841], ["O", 0.4146, 0.4575, 0.8379], ["Y", 0.0414, 0.577, 0.8128], ["O", 0.5162, 0.0309, 0.6181], ["O", 0.802, 0.7275, 0.7193], ["Y", 0.5112, 0.2755, 0.5064], ["O", 0.6095, 0.7574, 0.5446], ["O", 0.627, 0.9324, 0.8674], ["O", 0.7319, 0.2097, 0.6281], ["O", 0.8364, 0.5779, 0.5741], ["Y", 0.9783, 0.229, 0.6208], ["O", 0.7821, 0.0963, 0.9896], ["Y", 0.3045, 0.1364, 0.8922], ["O", 0.7042, 0.9775, 0.5611], ["Y", 0.5237, 0.6296, 0.8323], ["O", 0.8912, 0.3774, 0.9872], ["O", 0.0589, 0.5132, 0.4918], ["O", 0.7337, 0.0626, 0.7134], ["Y", 0.802, 0.1257, 0.777], ["O", 0.2204, 0.3245, 0.8747], ["O", 0.4398, 0.6573, 0.6967], ["Y", 0.6899, 0.8716, 0.7449], ["O", 0.5537, 0.3008, 0.6812], ["O", 0.3877, 0.8798, 0.9837], ["O", 0.0548, 0.4128, 0.6359], ["O", 0.854, 0.607, 0.824], ["O", 0.2245, 0.9437, 0.7969], ["O", 0.5071, 0.9473, 0.7598], ["Y", 0.2205, 0.8001, 0.5592], ["O", 0.8655, 0.3908, 0.4639], ["Y", 0.2535, 0.3845, 0.6193], ["Y", 0.509, 0.9252, 0.5554], ["Y", 0.0349, 0.9615, 0.8237], ["O", 0.1524, 0.1481, 0.6049], ["O", 0.6225, 0.6128, 0.6273], ["O", 0.3503, 0.2285, 0.6455], ["Y", 0.7804, 0.7936, 0.8451], ["O", 0.25, 0.4943, 0.6823], ["O", 0.3902, 0.871, 0.4662], ["O", 0.9962, 0.6788, 0.6558], ["O", 0.4029, 0.1874, 0.8292], ["Y", 0.7332, 0.703, 0.9471], ["O", 0.8211, 0.7886, 0.4865], ["O", 0.3978, 0.7519, 0.5886], ["O", 0.1041, 0.8372, 0.89], ["O", 0.1974, 0.5493, 0.9553], ["O", 0.8265, 0.277, 0.88], ["O", 0.6452, 0.6137, 0.4649], ["Y", 0.835, 0.1033, 0.5397], ["O", 0.6569, 0.7242, 0.7918], ["O", 0.3776, 0.9535, 0.8755], ["O", 0.542, 0.7023, 0.966], ["O", 0.2148, 0.5898, 0.5821], ["O", 0.9674, 0.0166, 0.501], ["O", 0.516, 0.0635, 0.4925], ["Y", 0.0895, 0.1012, 0.7239], ["Y", 0.3217, 0.5773, 0.7457], ["Y", 0.0384, 0.9852, 0.9272], ["O", 0.3028, 0.9803, 0.5563], ["Y", 0.5014, 0.0178, 0.8233], ["O", 0.9016, 0.2788, 0.5594], ["Y", 0.5687, 0.3229, 0.8059], ["Y", 0.0017, 0.8819, 0.6308]]}, "definitions": "The barrier for holes is the channel's valence edge less the insulator's, and that for electrons is the insulator's conduction edge less the channel's. By our own rule, the glass's valence edge passes over one filled level for every 20 anions, which in oxides usually puts it 0.2 to 0.7 eV under the highest, and with nitrogen can put it further. Its conduction edge passes over up to as many empty levels that are spread over fewer than ten atoms.", "run_times": ["r²SCAN and HSE06 on the channel's crystal in our DFT code (8 atoms): 227 s on 16 vCPUs (AMD EPYC).", "melt, quench and vibrations of the glass with PET-MAD, 6 runs (100 atoms): 794 to 1,457 s each on 4 vCPUs (AMD EPYC, Intel Xeon).", "r²SCAN relaxation of the glass in our DFT code, 6 runs (100 atoms): 71 to 793 s each on 16 vCPUs (AMD EPYC, Intel Xeon).", "levels of the glass in our DFT code, once with HSE06 and twice with dielectric-dependent PBE0, 6 runs (100 atoms): 268 to 374 s each on 16 vCPUs (AMD EPYC, Intel Xeon).", "melt and quench of the insulator on the channel with PET-MAD, 10 runs (219 atoms): 1,031 to 1,773 s each on 16 vCPUs (AMD EPYC).", "r²SCAN relaxation of the stack in our DFT code, 10 runs (219 atoms): 198 to 738 s each on 16 vCPUs (AMD EPYC, Intel Xeon)."]}